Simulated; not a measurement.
{"material": "amorphous Sb₂₇Se₃₈Te₃₅", "nominal_atomic_percent": {"Sb": 27.0, "Se": 38.0, "Te": 35.0}, "how_its_cells_were_made": "A learned potential (a NEP) cooled 6 melts of about 100 atoms (starting temperature 1200 K) at 0.7 K/ps, under 0.3 GPa, and another, PET-MAD, annealed them. VASP, in r²SCAN+rVV10 without spin, then relaxed each glass's atoms and volume at 0 K. The melts were cooled under a load, which was chosen to bring six trial glasses near their measured densities. So fast a quench leaves more disorder than a real glass has, and the composition may really crystallise or unmix.", "cell": "Number 2 of 6. One cell's values scatter about the glass's.", "atoms_in_the_cell": {"Sb": 28, "Se": 39, "Te": 36}, "structure": {"method": "A learned potential's quench, last relaxed in r²SCAN+rVV10 by our DFT code.", "cubic_cell_side_angstrom": 14.991, "positions_angstrom": {"Sb": [[8.56, 5.19, 14.0], [4.74, 14.22, 12.7], [4.09, 2.31, 0.53], [6.89, 2.29, 4.82], [2.01, 3.81, 9.14], [5.94, 13.94, 1.5], [11.19, 3.21, 4.95], [7.62, 10.74, 3.19], [0.55, 11.24, 2.96], [9.64, 6.88, 4.1], [1.23, 7.63, 8.83], [13.94, 12.92, 6.0], [8.12, 9.89, 13.97], [6.31, 7.69, 11.36], [0.1, 11.71, 9.8], [11.82, 11.19, 1.44], [13.51, 6.9, 4.62], [9.26, 14.13, 4.29], [11.79, 9.4, 12.71], [5.94, 4.93, 2.02], [0.59, 0.34, 8.57], [9.66, 14.85, 13.64], [10.71, 12.75, 10.16], [0.23, 10.62, 14.16], [11.21, 6.35, 7.68], [13.01, 1.16, 12.95], [3.36, 6.92, 0.01], [4.48, 3.14, 12.71]], "Se": [[4.28, 8.07, 9.58], [5.95, 13.33, 5.2], [14.58, 12.49, 0.85], [14.25, 14.09, 10.44], [12.04, 14.46, 14.63], [6.2, 4.8, 4.66], [13.69, 0.4, 6.8], [2.07, 12.22, 13.04], [13.29, 5.21, 6.63], [9.33, 5.17, 6.13], [12.74, 9.05, 0.19], [9.23, 11.55, 4.99], [3.46, 14.84, 14.95], [10.32, 13.36, 7.68], [9.14, 2.24, 3.57], [11.69, 5.49, 3.02], [10.79, 0.8, 11.5], [6.02, 5.32, 13.75], [6.0, 4.88, 8.22], [3.5, 2.47, 7.36], [6.46, 12.83, 14.18], [6.5, 1.58, 1.21], [0.98, 7.68, 12.89], [8.63, 13.55, 1.81], [13.51, 11.41, 12.38], [4.98, 7.37, 2.05], [14.62, 2.81, 9.08], [4.97, 14.35, 8.99], [1.15, 12.55, 7.5], [8.93, 4.41, 10.74], [0.51, 13.57, 4.02], [12.99, 10.34, 3.56], [9.06, 7.69, 12.93], [10.54, 1.51, 7.01], [8.42, 5.49, 1.63], [11.8, 13.89, 3.82], [1.75, 5.65, 7.31], [8.18, 13.62, 10.6], [10.21, 11.36, 13.45]], "Te": [[9.94, 9.98, 9.85], [9.54, 9.25, 1.7], [9.52, 2.31, 0.13], [4.68, 10.1, 8.03], [7.71, 13.71, 8.08], [0.47, 8.98, 6.11], [8.17, 2.25, 7.52], [11.33, 3.95, 9.9], [3.48, 11.53, 1.94], [13.96, 3.75, 1.7], [3.19, 10.27, 11.8], [7.29, 10.34, 10.96], [0.39, 1.69, 0.41], [2.67, 8.25, 4.53], [12.85, 5.64, 11.44], [4.62, 9.26, 13.95], [1.08, 4.57, 3.56], [2.15, 5.96, 11.28], [5.24, 1.9, 9.21], [1.15, 2.06, 4.78], [2.32, 1.37, 11.65], [12.69, 1.29, 3.12], [14.73, 6.07, 14.56], [11.82, 3.51, 14.2], [13.4, 7.8, 9.72], [6.62, 1.34, 12.35], [1.14, 3.46, 13.24], [3.54, 1.15, 3.73], [11.39, 8.55, 5.76], [7.81, 6.27, 9.18], [3.87, 10.83, 4.54], [12.75, 10.8, 8.47], [3.97, 14.53, 6.07], [7.26, 9.6, 7.32], [1.08, 7.47, 1.71], [6.94, 8.41, 4.84]]}}, "density": {"method": "The volume that VASP's r²SCAN+rVV10 gave after the learned potential's quench.", "known_error": "It was about 4% under the measured density in 32 chalcogenide glasses and films.", "g_per_cm3": 5.46}, "thermal_conductivity": {"method": "Calculated by the harmonic theory of Allen and Feldman, in r²SCAN+rVV10 without spin, by our plane-wave PAW DFT code. That relaxed the cell's atoms again at its volume, to 0.003 eV/Å, and found its force constants by perturbation theory, at 300 eV and Γ. They were interpolated to 4×4×4 wavevectors. The long-ranged forces of the Born charges are left out in this cell, where the filled and empty levels at that k-point, which may be a defect's, lie within 0.5 eV, and the levels there are smeared by 0.05 eV. A mode's diffusivity sums its couplings to the others by the heat flux, and we gave that sum's delta function a Gaussian's standard deviation of 0.28 meV, which is four spacings of the lower half of the modes. The modes have Bose–Einstein statistics, and the structure is frozen at every temperature. Anharmonicity, the long free paths of sound waves, any electrons' heat and a film's interfaces are left out.", "known_error": "It usually reads low, and it failed its check on changes. For about 35 chalcogenide glasses and films at room temperature, it gave a median of about 0.75 of the measured value, and 0.6 to 1.15 for eight in ten. Most bulk selenides read about 0.7, as did Ge₂Sb₂Te₅, the best-measured film, while one laboratory's films and two Te-rich glasses mostly read high. It followed the changes among bulk Ge–Ga–Se glasses, but among like tellurides it did worse than assuming none. Other temperatures are unchecked, and many such glasses soften or crystallise below 600 K.", "at_300_k_w_per_m_k": 0.148, "along_x_y_and_z_at_300_k_w_per_m_k": [0.149, 0.139, 0.158], "by_temperature_w_per_m_k": {"100 K": 0.139, "150 K": 0.145, "200 K": 0.147, "250 K": 0.148, "300 K": 0.148, "400 K": 0.149, "500 K": 0.149, "600 K": 0.15}}, "run_times": ["r²SCAN+rVV10 relaxation, perturbation theory and Allen–Feldman sums in our DFT code (103 atoms): 3,089 s on 16 vCPUs (AMD EPYC)."]}